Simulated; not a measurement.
{"formula": "Y2Rh3PdGe4", "space_group": "P-4m2", "property": "Bader charges", "method": {"name": "r²SCAN, with Bader's analysis of the density", "program": "our DFT code", "known_error": "In our tests on over 100 crystals, our DFT code's and VASP's mean charges of an element differed by 0.01 e in the median, and by about 0.3 e at most, in perchlorates, where our DFT code's match a calculation with all the electrons."}, "notes": ["Sites are numbered by element in the order of the structure's list, and are given only where an element's atoms differ by 0.05 e or more.", "A Bader charge is not an oxidation state: in a salt it's usually smaller, and in an alloy it also counts how the atoms share the space.", "Our own script averages the atoms' charges, and gives any maximum of the density on a bond between two like atoms of a non-metal or metalloid to those atoms.", "Electrons between the atoms, as in an electride, count as an atom's unless the density has a maximum there."], "values": {"mean_charges_e": {"Y": 1.79, "Rh": -0.99, "Pd": -0.6, "Ge": 0.0}, "charges_of_unlike_sites_e": {"Rh1": -0.66, "Rh2": -1.15, "Ge1": 0.06, "Ge2": 0.06, "Ge3": -0.07}, "mean_basin_volumes_Å3": {"Y": 15.5, "Rh": 20.4, "Pd": 19.2, "Ge": 16.4}}, "structure": {"cell": {"a": 4.174, "c": 10.151}, "sites": [["Y", "2g", 0, 0.5, 0.2586], ["Rh", "1a", 0, 0, 0], ["Rh", "2g", 0, 0.5, 0.6273], ["Pd", "1b", 0.5, 0.5, 0], ["Ge", "1c", 0.5, 0.5, 0.5], ["Ge", "1d", 0, 0, 0.5], ["Ge", "2g", 0, 0.5, 0.8629]], "relaxed_in": "r²SCAN", "starting_structure": "a calculated one from the Alexandria database"}, "ground_state": {"method": "r²SCAN", "program": "our DFT code", "energy_above_hull_meV_per_atom": 52, "magnetic_order": "none"}, "run_times": {"this_property": ["Our DFT code, r²SCAN single point with Bader charges (10 atoms, 486 k-points): 52 s on 4 vCPUs (AMD EPYC)."]}}